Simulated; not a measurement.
{"formula": "ZnBeTe2", "space_group": "I-42d", "property": "spin–orbit splittings at the band edges", "method": {"name": "r²SCAN with spin–orbit coupling", "program": "dft", "known_error": "In our tests on 11 semiconductors with no atom heavier than tellurium, r²SCAN's split-off energies were typically 5% under the measured ones (in Carrier and Wei, arXiv:cond-mat/0403409), while its gaps are usually too narrow, and its spin splittings have had only one test against measurement (Sakano et al., arXiv:1205.3005)."}, "notes": ["The bands, and so the gap, were made self-consistent with spin–orbit coupling, with no atom moved.", "Coordinates of k are in the reciprocal axes of the conventional cell.", "The remaining notes are on the crystal's structure and ground state.", "The gap in r²SCAN+rVV10 is typically 20 to 30% too narrow, by our tests.", "With spin–orbit coupling a gap in r²SCAN+rVV10 is usually too narrow, so it needn't be nearer the real one than the gap without."], "structure": {"cell": {"a": 5.872, "c": 11.636}, "sites": [["Zn", "4a", 0, 0, 0], ["Be", "4b", 0, 0, 0.5], ["Te", "8d", 0.276, 0.25, 0.125]], "relaxed_in": "r²SCAN+rVV10", "starting_structure": "a calculated one from the Alexandria database"}, "values": {"r²SCAN_gap_without_the_coupling_eV": 2.36, "r²SCAN_gap_with_the_coupling_eV": 2.07, "valence_top_at": "Γ", "conduction_bottom_at": "near k = (0.01, 0, 0.36)", "valence_split_off_energy_eV": 0.9, "valence_spin_splitting_meV": 0, "conduction_spin_splitting_meV": 2}, "ground_state": {"method": "r²SCAN+rVV10", "program": "dft", "energy_above_hull_meV_per_atom": 6, "magnetic_order": "none"}, "notes_on_the_results": {"notes": ["Without the coupling, the valence edge at Γ has three levels within 4.9 meV. With it, the second pair of levels there lies 2.5 meV lower than the first, and the third 900 meV lower. That fits one threefold level which the crystal field has split, with a split-off energy of 898 meV, though the levels' orbitals weren't examined.", "Without the coupling, the conduction edge isn't a threefold level that lies clear of the other bands, so it gets no split-off energy.", "Spins at the valence edge: the band's two branches lie within 1 meV of each other. At Γ the level is fourfold, or nearly, so no one linear coefficient describes it.", "Spins at the conduction edge: the band's two branches lie 1.7 meV apart. The edge lies 0.194 Å⁻¹ from Γ, where time reversal makes them meet, and 119 meV lower than the band there. That is more than the splitting, so the edge has been moved by something else, and no linear coefficient describes it."]}, "run_times": {"this_property": ["r²SCAN single point, 2 runs (8 atoms): 6 s (75 k-points) and 9 s (200 k-points) on 4 vCPUs (AMD EPYC).", "r²SCAN single point with band energies, 5 runs (8 atoms, 75 k-points): from 5 s (bands at 6 k-points) to 15 s (bands at 50 k-points) on 4 vCPUs (AMD EPYC), summing to 42 s.", "r²SCAN+SOC single point with band energies (8 atoms, 75 k-points, with a search for the band edges over many further k-points): 20 s on 16 vCPUs (AMD EPYC).", "Together these used 9.1 vCPU-minutes."]}}